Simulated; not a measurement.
{"formula": "W2MoSe6", "space_group": "P-6m2", "property": "doping limits", "method": {"name": "r²SCAN+rVV10 supercells of the charged native defects, at one k-point, corrected for their size, and set against HSE06's band edges", "program": "VASP 6.6.1, with our DFT code for the band edges and the permittivity, and pydefect 0.10.1 for the correction", "known_error": "Where two crystals' limits differed by 0.75 eV or more, the one with the lower value had reached the higher measured carrier density in 26 of 26 p-type pairs, mostly against three oxides, and 36 of 47 n-type ones, and in wide gaps the limits can be too hopeful by 0.7 eV or more."}, "notes": ["The limits are from vacancies of W, Mo and Se; interstitial W, Mo and Se; the antisites Se on W, Se on Mo, W on Se and Mo on Se. Net charges are in brackets, with any spin. With its electrons paired, each is taken at its usual charges, or, if it has none, at growing charges of both signs, up to one that is too great for it, and beyond 4 only as far as its ions' full charges lead. Unpaired electrons are tried where one of those states has a level for them. A listed state needn't be the defect's stable one anywhere in the gap, and at a high charge may include carriers that the host traps beside it. The supercell has 81 atoms, and its images lie 9.9 Å apart. There, at one mean-value k-point, away from Γ, VASP relaxed 125 defect structures with PBEsol, and then, with r²SCAN+rVV10, each defect's best at each charge that it held. A relaxation stops, often at its first step in the second functional, once it is predicted to gain under 4 meV more in the first or 8 meV in the second, and that gain is counted. One that runs out of steps may have up to 50 meV left. The size correction (after Kumagai and Oba) uses a static permittivity of 5.6 to 14.7 by axis.", "A limit is the Fermi level at which the first of these native defects costs nothing, and says nothing of whether a dopant dissolves or is shallow.", "The remaining notes are on the crystal's structure and ground state.", "The gap in r²SCAN+rVV10 is typically 20 to 30% too narrow, by our tests."], "caution": "Some of these results are doubtful; see the notes after them.", "structure": {"cell": {"a": 3.301, "c": 20.302}, "sites": [["W", "2g", 0, 0, 0.3232], ["Mo", "1c", "1/3", "2/3", 0], ["Se", "2g", 0, 0, 0.0817], ["Se", "2h", "1/3", "2/3", 0.2412], ["Se", "2h", "1/3", "2/3", 0.4052]], "relaxed_in": "r²SCAN+rVV10", "starting_structure": "a calculated one from the Alexandria database"}, "values": {"host_band_gap_eV": 1.53, "p_type_limit_above_valence_band_eV": -2.16, "n_type_limit_below_conduction_band_eV": -0.72, "growth_for_these_limits": "the best for each doping", "are_only_lower_bounds": true}, "ground_state": {"method": "r²SCAN+rVV10", "program": "our DFT code", "energy_above_hull_meV_per_atom": 11, "magnetic_order": "none"}, "notes_on_the_results": {"notes": ["Aligned by the mean electrostatic potential, HSE06's valence-band top lies 0.20 eV below r²SCAN+rVV10's, and its conduction-band bottom 0.21 eV above r²SCAN+rVV10's, whose gap is 1.13 eV with the supercell's settings. These values leave out spin–orbit coupling, which narrows the ground state's gap by 0.08 eV. The chemical potentials are bounded by the crystal's competing phases, calculated in our DFT code with r²SCAN+rVV10 at 0 K. Any lower form of its own formula is ignored. These energies put the crystal 9 meV per atom above its competing phases of other formulas, which is within the functional's error, so it is taken as level with them, which narrows the chemical potentials' range or fixes them.", "p-type limit: −2.16 eV, counted from the valence-band top into the gap, and so inside the band. Only with the Fermi level there would interstitial Mo (2+, spin 2) cost nothing. This is with chemical potentials, counted from the elements at 0 K, of −1.84 eV for W, −2.26 eV for Mo and 0.00 eV for Se, in equilibrium with elemental Se, solid W₃MoSe₈ from the Materials Project and solid WMoSe₄ from the Materials Project.", "In that growth, with the Fermi level at the valence-band top, the formation energies, in the order in which the donors would pin it, are 4.33 eV for interstitial Mo (2+, spin 2), 2.91 eV for Se on Mo (+, spin 1/2), 5.96 eV for interstitial W (2+), 3.03 eV for Se on W (+, spin 1/2), 6.51 eV for Mo on Se (2+), 6.76 eV for W on Se (2+), 5.49 eV for interstitial Mo (+, spin 3/2), 6.52 eV for interstitial W (+, spin 1/2), 6.72 eV for Mo on Se (+, spin 1/2) and 7.12 eV for W on Se (+, spin 1/2). Interstitial Mo (2+, spin 2) has 6 Se at 2.62 to 2.92 Å.", "n-type limit: −0.72 eV, counted from the conduction-band bottom into the gap, and so inside the band. Only with the Fermi level there would the W vacancy (4−) cost nothing. This is with chemical potentials, counted from the elements at 0 K, of 0.00 eV for W, −0.42 eV for Mo and −0.92 eV for Se, in equilibrium with elemental W, solid W₃MoSe₈ from the Materials Project and solid WMoSe₄ from the Materials Project.", "In that growth, with the Fermi level at the conduction-band bottom, the formation energies, in the order in which the acceptors would pin it, are 2.87 eV for the W vacancy (4−), 3.03 eV for the Mo vacancy (4−, spin 1), 3.24 eV for the Mo vacancy (3−, spin 1/2), 2.26 eV for interstitial Se (2−), 3.45 eV for the W vacancy (3−, spin 1/2), 1.58 eV for the Se vacancy (−, spin 1/2), 3.71 eV for the Mo vacancy (2−, spin 2), 3.83 eV for the W vacancy (2−), 4.76 eV for Se on Mo (2−), 4.89 eV for Mo on Se (2−), 5.04 eV for W on Se (2−), 5.08 eV for Se on W (2−), 3.06 eV for interstitial Se (−, spin 1/2), 4.37 eV for the Mo vacancy (−, spin 3/2), 4.41 eV for the W vacancy (−, spin 1/2), 4.89 eV for W on Se (−, spin 1/2), 5.17 eV for Se on Mo (−, spin 1/2) and 5.41 eV for Se on W (−, spin 1/2). Where a defect costs more at a greater charge, by these energies it never takes that charge with the Fermi level in the gap. Around the W vacancy (4−), its 6 nearest Se (at first 2.53 Å away) move by up to 0.1 Å outwards and 0.1 Å inwards.", "The Se vacancy (2+), the Se vacancy (+), interstitial W (4+), interstitial W (5+), interstitial W (3+), interstitial Mo (4+), interstitial Mo (3+), Se on W (2+), Se on Mo (2+), W on Se (4+), W on Se (3+), Mo on Se (4+) and Mo on Se (3+) are left out, since each doesn't hold that charge here, and takes electrons from the valence band or from distant atoms. The Se vacancy (2−), Se on W (4−), Se on W (3−), Se on Mo (4−), Se on Mo (3−), W on Se (4−), W on Se (3−), Mo on Se (4−), Mo on Se (−) and Mo on Se (3−) are left out, since each doesn't hold that charge here, and gives electrons to the conduction band or to distant atoms. Whether a defect holds a charge was tested only in PBEsol or r²SCAN, so a state that is left out might be held with the Fermi level between r²SCAN's band edge and HSE06's. Both limits lie beyond r²SCAN's own band edges, so such a state could pin the Fermi level sooner. W on Mo and Mo on W weren't calculated, being neutral at the ions' usual charges. But such an added ion may take another charge, so a limit may be too hopeful. A hole or an electron in a wide orbital that is made of a band's own states is taken to move with that band's edge from r²SCAN to HSE06. The formation energies above include that change, which is 0.20 eV for Se on W (+, spin 1/2), 0.42 eV for the W vacancy (4−), 0.21 eV for the W vacancy (3−, spin 1/2), 0.42 eV for the Mo vacancy (4−, spin 1), 0.42 eV for W on Se (2−) and 0.42 eV for Mo on Se (2−). Far inside a band, a charge state that wasn't calculated can form first. So may one that the defect doesn't hold at the band's edge. Such a limit can therefore be too hopeful, by up to about 1 eV.", "A separate study of Se on W found a state at a charge of +2 that isn't counted here. In the same growth it would put the p-type limit at −1.55 eV, so the one that is given may be too hopeful.", "The remaining notes are on the crystal's structure and ground state.", "The crystal lies 11 meV per atom above another structure of this formula, one from our own calculations in space group Cmcm."]}, "run_times": {"this_property": ["Our DFT code, r²SCAN single point, 2 runs (9 atoms): 13 s (98 k-points) and 17 s (242 k-points) on 4 vCPUs (AMD EPYC).", "Our DFT code, r²SCAN single point with band energies, 2 runs (9 atoms, 98 k-points): 18 s (bands at 23 k-points) and 23 s (bands at 47 k-points) on 4 vCPUs (AMD EPYC).", "Our DFT code, HSE06 single point with band energies (9 atoms, 128 k-points, bands at 3 k-points): 95 s on 16 vCPUs (Intel Xeon).", "Our DFT code, r²SCAN single point with band energies (9 atoms, 162 k-points, bands at 4 k-points): 18 s on 4 vCPUs (Intel Xeon).", "Our DFT code, r²SCAN DFPT Γ-point phonons, permittivity and Born charges with their ground state (9 atoms, 200 k-points, further k-points of its own for the field's response): 99 s on 16 vCPUs (Intel Xeon).", "pydefect, finite-size charge corrections, 164 runs: 2 to 5 s each on 4 vCPUs, summing to 6.6 min.", "Its runs, timed or not, include those on the perfect crystal, and any on an element, but not those behind its hull of competing phases."]}}